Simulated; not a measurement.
{"formula": "C15H17AgN2O2S", "space_group": "P-1", "property": "relaxed structure and formation energy", "method": {"name": "r²SCAN+rVV10", "program": "dft", "known_error": "On molecular and organic crystals with hydrogen in our tests, none with a Hubbard U, it put 14 formation energies 0.1 eV per atom below their measured enthalpies, and made volumes 5% too small, on average. Its competing phases and elements may have used any of our builds. Put on one zero, their energies agreed within 0.13 meV per atom in nine of ten, but about one magnetic run in fifty ended in another state."}, "notes": ["The hull is built from a list of measured and predicted phases of these elements, in the same method. Most of those were relaxed by a learned potential and then loosely by DFT, which in a few left the potential's cell as it was.", "In our tests the cohesive energies of 22 transition metals missed by 0.4 eV per atom on average, and a compound carries its elements' errors in proportion.", "The formation energy leaves out zero-point energy, which matters with so much hydrogen.", "An organic compound can lie far above the hull and still keep, since its bonds change only over high barriers.", "The groups are judged by their atoms' distances, and leave out bonds to metals.", "A label such as Ag1 counts that element's sites, in the structure's order.", "The formation energy is relative to fcc Ag, graphite, O₂ molecules, N₂ molecules, H₂ molecules and orthorhombic S₈.", "Our list of phases has no other structure of this formula, so none was compared.", "r²SCAN+rVV10 puts Cu's and Ag's filled d levels too high, so such a compound's gap is typically 0.6 to 1.1 eV too narrow, and can close."], "structure": {"cell": {"a": 7.856, "b": 8.093, "c": 12.259, "alpha": 96.24, "beta": 95.49, "gamma": 108.18}, "sites": [["Ag", "1a", 0, 0, 0], ["Ag", "1d", 0.5, 0, 0], ["C", "2i", 0.0127, 0.5767, 0.1649], ["C", "2i", 0.0387, 0.2002, 0.4218], ["C", "2i", 0.1272, 0.7358, 0.874], ["C", "2i", 0.135, 0.5709, 0.8299], ["C", "2i", 0.159, 0.3934, 0.0765], ["C", "2i", 0.1623, 0.5596, 0.1191], ["C", "2i", 0.1551, 0.809, 0.5775], ["C", "2i", 0.1921, 0.7107, 0.4872], ["C", "2i", 0.2965, 0.5512, 0.7814], ["C", "2i", 0.3001, 0.9067, 0.6601], ["C", "2i", 0.3586, -0.002, 0.2664], ["C", "2i", 0.3651, 0.7072, 0.4758], ["C", "2i", 0.4029, 0.5996, 0.3799], ["C", "2i", 0.4948, 0.1922, 0.4423], ["C", "2i", 0.4777, 0.9058, 0.6505], ["O", "2i", 0.0854, 0.0375, 0.7669], ["O", "2i", 0.4132, 0.1766, 0.8213], ["N", "2i", 0.0172, 0.25, 0.079], ["N", "2i", 0.2716, 0.8913, 0.8774], ["H", "2i", 0.0076, 0.7058, 0.1961], ["H", "2i", 0.0548, 0.0717, 0.4251], ["H", "2i", 0.0912, 0.2441, 0.347], ["H", "2i", 0.1216, 0.2916, 0.4934], ["H", "2i", 0.08, 0.6333, 0.4244], ["H", "2i", 0.2696, 0.3719, 0.0369], ["H", "2i", 0.2796, 0.6719, 0.1154], ["H", "2i", 0.2442, 0.0387, 0.2862], ["H", "2i", 0.2839, 0.5608, 0.6928], ["H", "2i", 0.3219, 0.8566, 0.2661], ["H", "2i", 0.2787, 0.5173, 0.328], ["H", "2i", 0.3101, 0.4234, 0.7912], ["H", "2i", 0.3585, 0.1915, 0.4502], ["H", "2i", 0.3806, 0.0214, 0.1817], ["H", "2i", 0.4202, 0.6552, 0.8199], ["H", "2i", 0.4869, 0.6833, 0.328], ["H", "2i", 0.5234, 0.4858, 0.5918], ["S", "2i", 0.2619, 0.0163, 0.7854]], "relaxed_in": "r²SCAN+rVV10", "before_relaxation": {"source": "a measured one from the Crystallography Open Database", "space_group": "P-1", "cell": {"a": 7.96, "b": 8.294, "c": 12.598, "alpha": 97.13, "beta": 93.5, "gamma": 108}, "sites": [["Ag", "1a", 0, 0, 0], ["Ag", "1d", 0.5, 0, 0], ["C", "2i", 0.0045, 0.5657, 0.1606], ["C", "2i", 0.0181, 0.1956, 0.4091], ["C", "2i", 0.1347, 0.7396, 0.8792], ["C", "2i", 0.1435, 0.579, 0.8386], ["C", "2i", 0.1555, 0.3862, 0.0789], ["C", "2i", 0.1551, 0.5454, 0.1218], ["C", "2i", 0.1738, 0.8119, 0.5884], ["C", "2i", 0.2163, 0.7263, 0.5008], ["C", "2i", 0.3121, 0.5575, 0.7992], ["C", "2i", 0.3136, 0.906, 0.6713], ["C", "2i", 0.3503, 0.0063, 0.257], ["C", "2i", 0.3842, 0.7203, 0.4861], ["C", "2i", 0.4272, 0.6223, 0.3898], ["C", "2i", 0.483, 0.1859, 0.4337], ["C", "2i", 0.4884, 0.9055, 0.659], ["O", "2i", 0.0992, 0.035, 0.7767], ["O", "2i", 0.4173, 0.1707, 0.8261], ["N", "2i", 0.0137, 0.2461, 0.0791], ["N", "2i", 0.2765, 0.8922, 0.8817], ["H", "2i", 0.0007, 0.6745, 0.1861], ["H", "2i", 0.0275, 0.0837, 0.4126], ["H", "2i", 0.0598, 0.2334, 0.3436], ["H", "2i", 0.0889, 0.2746, 0.4695], ["H", "2i", 0.1254, 0.6673, 0.4467], ["H", "2i", 0.2557, 0.3741, 0.049], ["H", "2i", 0.2565, 0.6398, 0.1247], ["H", "2i", 0.2589, 0.0572, 0.2699], ["H", "2i", 0.3041, 0.5491, 0.7223], ["H", "2i", 0.306, 0.8863, 0.2624], ["H", "2i", 0.3226, 0.5307, 0.3583], ["H", "2i", 0.3277, 0.4551, 0.8199], ["H", "2i", 0.3674, 0.1842, 0.4426], ["H", "2i", 0.3853, 0.0202, 0.1862], ["H", "2i", 0.4117, 0.6547, 0.8305], ["H", "2i", 0.4684, 0.6976, 0.3381], ["H", "2i", 0.4818, 0.4243, 0.589], ["S", "2i", 0.2708, 0.0133, 0.7938]]}}, "values": {"formation_energy_eV_per_atom": -0.117, "energy_above_hull_meV_per_atom": 203, "cohesive_energy_eV_per_atom": 4.77, "band_gap_eV": 3.0, "gap_is_direct": false, "least_direct_gap_eV": 3.11, "density_g_per_cm3": 1.81, "volume_Å3_per_atom": 9.59, "magnetic_order": "none", "covalent_groups_of_non_metals_per_formula_unit": {"C15H17N2O2S": 1}, "dimensions_of_bonding": 1, "is_polar": false, "nearest_neighbours_Å": {"C–H": 1.08, "C–N": 1.34, "C–C": 1.38, "O–S": 1.45, "Ag–N": 2.1}, "neighbours": {"Ag1": "4 N (2 at 2.10 and 2 at 3.01 Å, the nearest two 180° apart) [AgN₄, flat, with angles of 51, 129 and 180°]", "Ag2": "2 N at 2.11 Å (180° apart) and 2 O at 2.88 Å [AgN₂O₂, flat, with angles of 56, 124 and 180°]", "C1, C6, C8 and C14": "1 H at 1.08 to 1.09 Å and 2 C at 1.38 to 1.40 Å (C–C–C 118 to 123°)", "C2, C9, C11 and C13": "3 H at 1.09 to 1.10 Å and 1 C at 1.50 Å", "C3": "2 N at 1.35 and 1.40 Å and 1 C at 1.41 Å", "C4, C7, C12 and C15": "3 C at 1.39 to 1.50 Å", "C5": "1 H at 1.09 Å, 1 N at 1.34 Å and 1 C at 1.38 Å (N–C–C 122°)", "C10": "2 C at 1.41 Å (120° apart) and 1 S at 1.79 Å", "O1": "1 S at 1.45 Å", "O2": "1 S at 1.45 Å and 1 Ag at 2.88 Å (S–O–Ag 85°)", "N1": "2 C at 1.34 and 1.35 Å (120° apart) and 1 Ag at 2.10 Å", "N2": "1 C at 1.40 Å, 1 S at 1.61 Å (C–N–S 119°) and 2 Ag at 2.11 and 3.01 Å", "H1, H2, H3, H4, H5, H6, H7, H8, H9, H10, H11, H12, H13, H14, H15, H16 and H17": "1 C at 1.08 to 1.10 Å", "S": "2 O at 1.45 Å (116° apart), 1 N at 1.61 Å and 1 C at 1.79 Å"}, "shortest_distances_of_other_pairs_Å": {"Ag–C": 2.98, "Ag–S": 3.12, "Ag–Ag": 3.93}, "lowest_mixture_of_other_formulas": [{"formula": "C", "share_of_atoms": 0.362}, {"formula": "(NH4)2S", "space_group": "Fm-3m", "share_of_atoms": 0.289, "formation_energy_eV_per_atom": -0.377, "structure_is_from": "OQMD"}, {"formula": "CH4", "space_group": "I-43m", "share_of_atoms": 0.165, "formation_energy_eV_per_atom": -0.258, "structure_is_from": "the Materials Project"}, {"formula": "H2O", "space_group": "R-3", "share_of_atoms": 0.158, "formation_energy_eV_per_atom": -1.067, "structure_is_from": "the Materials Project"}, {"formula": "Ag", "share_of_atoms": 0.026}], "energy_above_that_mixture_meV_per_atom": 203}, "measured": ["Measured at an unlisted temperature: a = 7.960 Å, b = 8.294 Å, c = 12.598 Å, α = 97.13°, β = 93.50° and γ = 108.00° (Beloso et al., Inorganic Chemistry, 2005; COD 4308413). The relaxed volume is 6.6% smaller. In the measured cell, the relaxed fractional coordinates put every atom but H within 0.25 Å of its measured place, and every H within 0.52 Å. A measured place of H is often rough, above all where it was found with X-rays, which hardly see H and put it too near the atom that it is bonded to."], "notes_on_the_results": {"notes": ["DFT reaches this structure both by itself and after a learned potential has taken the relaxation's first steps. No distortion of lower symmetry was looked for, except any that an order of spins or orbitals brings, so the crystal may be unstable against one.", "Its volume ends 7% smaller than in the measured structure from which it began. The calculation leaves out thermal and zero-point expansion.", "Through its 4 N, Ag1 shares corners with 2 Ag (Ag–N–Ag 99°) and 2 S. Through its 2 O and 2 N, Ag2 shares edges with 2 S, and corners with 2 Ag (Ag–N–Ag 99°). Through its 2 O and 1 N, S shares an edge with 1 Ag, and a corner with 1 Ag. That count leaves out C.", "The strongest bonds, judged by their lengths, form chains, and the shortest contact between those is H–H at 2.18 Å. Between atoms other than H it is C–C at 3.20 Å.", "No moments survive from a start with parallel spins.", "The band gap is indirect, from Γ to the zone-boundary point k = (0.5, 0, −0.5). The least direct gap lies at a point near k = (0.21, 0.13, 0.06). Here k is in the reciprocal axes of the conventional cell."]}, "run_times": {"relaxation_and_ground_state": ["The learned potential PET-MAD, first guess at the structure, which DFT may not use (76 atoms): 50 s on 4 vCPUs (Intel Xeon).", "r²SCAN+rVV10 single point, 2 runs (76 atoms, 18 k-points, spin-polarised): 13 to 24 s each on 16 vCPUs (AMD EPYC).", "r²SCAN+rVV10 relaxation, 5 runs (76 atoms): from 21 s (18 k-points, 2 steps) to 59 s (18 k-points, 13 steps) on 16 vCPUs (AMD EPYC), summing to 2.9 min.", "r²SCAN+rVV10 single point with band energies, 2 runs (76 atoms, 18 k-points): 22 s (bands at 38 k-points) and 39 s (bands at 64 k-points) on 16 vCPUs (AMD EPYC).", "Together these used 76 vCPU-minutes."]}}